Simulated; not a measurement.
{"formula": "Pb2VO2(SeO3)2Cl", "space_group": "P2_1", "property": "band gap", "method": {"name": "HSE06, without phonons or spin–orbit coupling, but for the values that name the coupling", "program": "dft", "known_error": "In our tests on 25 oxides of early transition metals to which it gave 2 to 4 eV, HSE06 missed the measured gap, mostly an edge of absorption, by 0.4 eV on average, and was usually too wide."}, "notes": ["HSE06's band edges were sought on its k-mesh, at points where the ground state's bands lie at or near their edges, and where its own levels pointed to a narrower gap. So a place that symmetry doesn't fix is usually taken from those bands, and is only rough.", "The change that spin–orbit coupling makes to the gap is from HSE06 made self-consistent with it.", "In our tests on five halides of Tl or Pb, HSE06's gap with the coupling was 0.4 to 1.0 eV narrower than the measured one.", "Coordinates of k are in the reciprocal axes of the conventional cell."], "values": {"band_gap_eV": 2.49, "gap_type": "indirect", "valence_top_at": "near k = (0, 0.36, 0.5)", "conduction_bottom_at": "Γ", "least_direct_gap_eV": 2.62, "least_direct_gap_at": "zone-boundary point k = (0, 0, 0.5)", "band_gap_with_spin_orbit_eV": 2.49, "least_direct_gap_with_spin_orbit_eV": 2.63}, "measured": ["Measured on Pb2VO2(SeO3)2Cl (monoclinic): band gap 2.41 eV."], "structure": {"cell": {"a": 8.404, "b": 5.297, "c": 10.774, "beta": 112.11}, "sites": [["Pb", "2a", 0.1771, 0, 0.1862], ["Pb", "2a", 0.2982, 0.4585, 0.5028], ["V", "2a", 0.3517, 0.4724, 0.94], ["Se", "2a", 0.1265, 0.963, 0.8052], ["Se", "2a", 0.4897, 0.4534, 0.2737], ["Cl", "2a", 0.1212, 0.9408, 0.4424], ["O", "2a", 0.0864, 0.4136, 0.2555], ["O", "2a", 0.1352, 0.2333, 0.8939], ["O", "2a", 0.1843, 0.7366, 0.934], ["O", "2a", 0.3268, 0.3848, 0.127], ["O", "2a", 0.3341, 0.5108, 0.7862], ["O", "2a", 0.4188, 0.709, 0.334], ["O", "2a", 0.4409, 0.2278, 0.3698], ["O", "2a", 0.4734, 0.1547, 0.969]], "relaxed_in": "r²SCAN", "starting_structure": "a measured one from the Crystallography Open Database"}, "ground_state": {"method": "r²SCAN", "program": "dft", "energy_above_hull_meV_per_atom": 0, "band_gap_eV": 1.6, "band_gap_with_spin_orbit_eV": 1.61, "magnetic_order": "none"}, "run_times": {"this_property": ["HSE06 single point with band energies (28 atoms, 30 k-points, bands at 7 k-points): 55 s on 16 vCPUs (AMD EPYC).", "HSE06 single point with band energies (28 atoms, 12 k-points, bands at 2 k-points): 36 s on 16 vCPUs (AMD EPYC).", "HSE06+SOC single point with band energies (28 atoms, 12 k-points, bands at 2 k-points): 2.8 min on 32 vCPUs (AMD EPYC).", "Together these used 1.9 vCPU-hours."]}}